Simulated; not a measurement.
{"formula": "Hg3Te2S", "space_group": "Cmc2_1", "property": "phonon spectrum", "method": {"name": "harmonic phonons by finite displacements in r²SCAN+rVV10", "program": "The DFT code for the forces and phonopy 4.13 for the interpolation, with our own scripts for the force constants and sums", "known_error": "In our tests on crystals that r²SCAN makes metals without moments, the entropy at 298 K was typically 2% from the measured one and at worst 13% too low (13 crystals), the highest optical frequency at Γ, without any longitudinal shift, typically 4% and at worst 14% (14), and the zone's boundary wasn't tested."}, "notes": ["The force constants are from frozen waves at 6 distinct wavevectors, on a superlattice that is at least 14 Å across. The softest waves were calculated again with more k-points.", "The electrons are smeared by 0.15 eV, which weakens any anomaly that comes from the Fermi surface.", "The sums over the modes are given whether or not the crystal survives to each temperature, and leave out anharmonicity, thermal expansion and the electrons' part.", "The k-points can move a metal's low modes far: in our tests a denser mesh raised one by half in one metal, and made a large imaginary one real in another.", "An instability that the Fermi surface causes between the calculated wavevectors could be missed, as could a weak one to a uniform strain.", "The Debye temperature is that of a Debye spectrum with the same mean frequency, and can lie far from the usual one, which rests on the sound waves.", "Wavevectors q are in the reciprocal axes of the conventional cell.", "The values leave out spin–orbit coupling."], "caution": "Some of these results are doubtful; see the notes after them.", "values": {"has_imaginary_modes": null, "highest_frequency_cm-1": 260, "optical_frequencies_at_gamma_cm-1": [15, 16, 18, 18, 25, 25, 28, 29, 31, 32, 76, 76, 81, 87, 87, 108, 112, 112, 119, 120, 126, 127, 134, 134, 138, 140, 140, 225, 231, 240, 243, 247, 260], "frequencies_at_zone_boundary_cm-1": {"q = (1/2, 1/2, 0)": [9, 16, 19, 20, 21, 22, 23, 26, 26, 27, 30, 31, 59, 60, 78, 80, 81, 93, 116, 118, 118, 122, 124, 130, 131, 133, 133, 136, 138, 140, 232, 233, 243, 245, 250, 260], "q = (1, 0, 0)": [9, 16, 19, 20, 20, 21, 24, 25, 25, 27, 28, 32, 59, 62, 76, 78, 87, 90, 113, 116, 122, 124, 124, 126, 131, 133, 134, 136, 139, 139, 226, 232, 242, 248, 254, 260], "q = (0, 0, 1/2)": [13, 13, 16, 16, 18, 18, 18, 18, 28, 28, 29, 29, 64, 64, 81, 81, 90, 90, 115, 115, 115, 115, 125, 125, 132, 132, 135, 135, 139, 139, 235, 235, 241, 241, 252, 252], "q = (1/2, 1/2, 1/2)": [16, 16, 17, 17, 21, 21, 25, 25, 27, 27, 30, 30, 73, 73, 76, 76, 88, 88, 121, 121, 125, 125, 125, 125, 130, 130, 134, 134, 137, 137, 236, 236, 242, 242, 252, 252], "q = (1, 0, 1/2)": [16, 16, 17, 17, 22, 22, 24, 24, 27, 27, 30, 30, 74, 74, 77, 77, 86, 86, 119, 119, 125, 125, 126, 126, 132, 132, 134, 134, 135, 135, 235, 235, 244, 244, 251, 251]}, "dispersion_cm-1": {"(ζ, 0, 0)": {"ζ = 0": [0, 0, 0, 15, 16, 18, 18, 25, 25, 28, 29, 31, 32, 76, 76, 81, 87, 87, 108, 112, 112, 119, 120, 126, 127, 134, 134, 138, 140, 140, 225, 231, 240, 243, 247, 260], "ζ = 1/2*": [9, 11, 12, 18, 18, 19, 24, 26, 27, 29, 30, 33, 35, 75, 75, 79, 86, 89, 110, 114, 120, 121, 124, 126, 127, 133, 133, 137, 139, 140, 226, 232, 241, 247, 249, 260], "ζ = 1": [9, 16, 19, 20, 20, 21, 24, 25, 25, 27, 28, 32, 59, 62, 76, 78, 87, 90, 113, 116, 122, 124, 124, 126, 131, 133, 134, 136, 139, 139, 226, 232, 242, 248, 254, 260]}, "(0, ζ, 0)": {"ζ = 0": [0, 0, 0, 15, 16, 18, 18, 25, 25, 28, 29, 31, 32, 76, 76, 81, 87, 87, 108, 112, 112, 119, 120, 126, 127, 134, 134, 138, 140, 140, 225, 231, 240, 243, 247, 260], "ζ = 1/2*": [7, 11, 16, 17, 20, 22, 25, 27, 27, 28, 31, 31, 55, 70, 73, 80, 81, 93, 115, 118, 119, 122, 125, 128, 131, 132, 133, 137, 138, 140, 232, 233, 241, 247, 249, 260], "ζ = 1": [9, 16, 19, 20, 20, 21, 24, 25, 25, 27, 28, 32, 59, 62, 76, 78, 87, 90, 113, 116, 122, 124, 124, 126, 131, 133, 134, 136, 139, 139, 226, 232, 242, 248, 254, 260]}, "(0, 0, ζ)": {"ζ = 0": [0, 0, 0, 15, 16, 18, 18, 25, 25, 28, 29, 31, 32, 76, 76, 81, 87, 87, 108, 112, 112, 119, 120, 126, 127, 134, 134, 138, 140, 140, 225, 231, 240, 243, 247, 260], "ζ = 1/4*": [11, 12, 17, 17, 18, 19, 20, 23, 23, 24, 31, 31, 41, 77, 79, 79, 88, 88, 113, 113, 118, 118, 120, 126, 126, 134, 134, 137, 140, 140, 228, 236, 240, 242, 245, 259], "ζ = 1/2": [13, 13, 16, 16, 18, 18, 18, 18, 28, 28, 29, 29, 64, 64, 81, 81, 90, 90, 115, 115, 115, 115, 125, 125, 132, 132, 135, 135, 139, 139, 235, 235, 241, 241, 252, 252]}}, "density_of_states": {"bin_width_cm-1": 20, "percent_of_modes": [12, 21, 1, 8, 7, 6, 27, 0, 0, 0, 0, 6, 11, 1]}, "mean_frequency_cm-1": 103, "mean_frequency_by_element_cm-1": {"Hg": 56, "Te": 109, "S": 232}, "debye_temperature_of_the_mean_frequency_K": 198, "widest_gap_cm-1": 85, "branch_groups": [{"branches": 18, "range_cm-1": [0, 93], "kinetic_energy_percent": {"Hg": 85, "Te": 13}}, {"branches": 12, "range_cm-1": [108, 140], "kinetic_energy_percent": {"Te": 79, "Hg": 20}}, {"branches": 6, "range_cm-1": [225, 260], "kinetic_energy_percent": {"S": 94}}], "zero_point_energy_meV_per_atom": 19.2, "vibrational_free_energy_meV_per_atom": {"50 K": 15, "100 K": 4, "200 K": -33, "298 K": -82, "600 K": -275, "1000 K": -591}, "vibrational_entropy_J_per_K_mol_atoms": {"50 K": 15.6, "100 K": 27.5, "200 K": 42.7, "298 K": 52.2, "600 K": 69.3, "1000 K": 82.0}, "isochoric_heat_capacity_J_per_K_mol_atoms": {"50 K": 14.0, "100 K": 19.9, "200 K": 23.3, "298 K": 24.2, "600 K": 24.7, "1000 K": 24.9}, "isochoric_specific_heat_at_298_K_J_per_g_K": 0.163, "mean_on_site_force_constant_N_per_m": {"Hg": 62, "Te": 103, "S": 106}, "rms_displacement_along_one_axis_at_298_K_Å": null, "rms_displacement_along_one_axis_at_0_K_Å": null, "rms_displacement_by_axis_at_298_K_Å": null}, "structure": {"cell": {"a": 13.4, "b": 7.676, "c": 7.326}, "sites": [["Hg", "4a", 0, 0.1489, 0], ["Hg", "8b", 0.1555, 0.3214, 0.455], ["Te", "8b", 0.1626, 0.328, 0.8419], ["S", "4a", 0, 0.1563, 0.3481]], "relaxed_in": "r²SCAN+rVV10", "starting_structure": "a calculated one from the Alexandria database"}, "ground_state": {"method": "r²SCAN+rVV10", "program": "dft", "energy_above_hull_meV_per_atom": 28, "magnetic_order": "none"}, "notes_on_the_results": {"notes": ["No mode is imaginary at the wavevectors that were calculated. Between them the interpolation dips to 14i cm⁻¹ in a few modes, which is probably its own error. Calculated directly at q = (0, 1/3, 0), where it gave 14i, the lowest mode is 14 cm⁻¹. The interpolation dips at q = (1/8, 3/8, 1/4) too, where there is no direct result.", "The zone's boundary is listed only where a wave doubles the cell. The softest mode there has 82% of its kinetic energy on Hg and 18% on Te. Hg moves furthest.", "The displacements are unsettled and may be far off, and the sums at 50 to 200 K are less sure than the rest, since they rest on the longest waves, which the interpolation makes too soft.", "A mode at Γ or on the zone's boundary is too soft, beside the calculation's noise, to be sure of its frequency or that it's real.", "It's calculated as a metal, without LO–TO splitting, so if the real crystal has a gap, the top of each band of modes may be too low.", "The dispersion's lines are in the reciprocal axes of the conventional cell, and run from Γ up to the wave that doubles the primitive cell. A point with * is interpolated, which is least sure for the lowest branches, and can make a real mode imaginary. Here the interpolation may well make the lowest modes too soft.", "The remaining notes are on the crystal's structure and ground state.", "The ground state's bands, in r²SCAN+rVV10, touch or overlap only slightly, and that functional can close a real gap."]}, "run_times": {"this_property": ["r²SCAN+rVV10 single point, 127 runs: from 23 s (12 atoms, 180 k-points) to 7.9 min (72 atoms, 30 k-points) on 16 vCPUs, summing to 4.8 h.", "phonopy, phonon spectrum and thermal properties from given force constants (12 atoms): 2 s on 4 vCPUs (AMD EPYC).", "phonopy, phonon density of states from given force constants (12 atoms): 2 s on 4 vCPUs (AMD EPYC).", "phonopy, phonon dispersion from given force constants (12 atoms): 1 s on 4 vCPUs (AMD EPYC).", "Together these used 76 vCPU-hours."]}}